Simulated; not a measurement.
{"formula": "Sr5PbO6", "space_group": "C2/m", "property": "refractive index and optical absorption", "method": {"name": "r²SCAN by independent particles, moved to HSE06's gap, without excitons, local fields, phonons or spin–orbit coupling", "program": "dft", "known_error": "In our tests on 54 crystals with direct gaps over 1.2 eV, it missed the refractive index measured below the gap by 3% on average, while Abbe numbers were about a quarter too high, and absorption near the edge was often only half the measured."}, "notes": ["If p, d or f levels of Pb form a band edge, spin–orbit coupling mixes them, which can shrink the spread between polarisations.", "The onsets share the error of HSE06's gap. In our tests on 56 compounds of Tl, Pb or Bi, HSE06 without spin–orbit coupling missed the measured gap by 0.5 eV on average, and was usually too wide.", "Coordinates of k are in the reciprocal axes of the conventional cell.", "The remaining notes are on the crystal's structure and ground state.", "The gap in r²SCAN is typically 20 to 30% too narrow, by our tests.", "With spin–orbit coupling a gap in r²SCAN is usually too narrow, so it needn't be nearer the real one than the gap without."], "caution": "Some of these results are doubtful; see the notes after them.", "structure": {"cell": {"a": 6.33, "b": 10.96, "c": 6.326, "beta": 109.49}, "sites": [["Sr", "2a", 0, 0, 0], ["Sr", "4g", 0, 0.335, 0], ["Sr", "4h", 0, 0.167, 0.5], ["Pb", "2d", 0, 0.5, 0.5], ["O", "4i", 0.2442, 0, 0.7546], ["O", "8j", 0.2451, 0.1704, 0.2461]], "relaxed_in": "r²SCAN", "starting_structure": "a calculated one from the Alexandria database"}, "values": {"refractive_index_at_long_wavelengths": 2.03, "electronic_permittivity": 4.12, "refractive_index_at_589_nm": 2.1, "birefringence_at_long_wavelengths": 0.002, "birefringence_at_589_nm": 0.003, "abbe_number": 21, "onset_of_direct_absorption_at_1_per_μm_eV": 4.24, "onset_above_band_gap_eV": 0.06, "onset_of_direct_absorption_at_10_per_μm_eV": 4.38, "direct_absorption_at_589_nm_per_μm": 0, "efficiency_of_an_ideal_solar_cell_0.5_μm_thick_by_direct_absorption_percent": 0.0}, "ground_state": {"method": "r²SCAN", "program": "dft", "energy_above_hull_meV_per_atom": 18, "magnetic_order": "none"}, "notes_on_the_results": {"notes": ["Every transition is moved up by 0.62 eV, which makes the least direct gap 4.22 eV, as in HSE06. The band gap in HSE06 is 4.18 eV, and without phonons nothing is absorbed between the two.", "The transition across r²SCAN's least direct gap, at the zone-boundary point k = (0, 0, 0.5), is allowed: its Kane energy 2|p|²/m is 1.34 eV, as a mean over polarisations.", "Some polarisation reaches 1 per μm at 4.22 eV, and at 4.36 eV all of them do, a spread of 0.14 eV. The first polarisation lies at 4° from c and the last perpendicular to the bc plane, 85° apart.", "Up to 11 eV, the mean ε₂, smoothed by 0.1 eV, has peaks of 3.2 at 4.8 eV and 7.7 at 5.9 eV.", "Spin–orbit coupling, which is left out, narrows the least direct gap by 0.45 eV, and may move the onsets by as much."]}, "run_times": {"this_property": ["HSE06 single point with band energies (12 atoms, 3×3×3 k-mesh, bands at 8 k-points): 17 s on 16 vCPUs (AMD EPYC).", "r²SCAN single point with independent-particle optics (12 atoms, 100 k-points, 117 bands, k·p interpolation between the k-points): 1.8 min on 4 vCPUs (Intel Xeon).", "r²SCAN single point with independent-particle optics (12 atoms, 100 k-points, 1 k-point for the optics, 49 empty bands): 29 s on 4 vCPUs (Intel Xeon).", "Together these used 14 vCPU-minutes."]}}